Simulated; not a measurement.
{"formula": "Ba2InSbSe5", "space_group": "Cmc2_1", "property": "point defect", "of": {"defect": "Sb on In's site"}, "method": {"name": "DD-RSH-CAM supercell at one k-point, with the atoms held where r²SCAN+rVV10 left them after a search in PBEsol, and corrected for its size", "program": "VASP 6.6.1, with our DFT code for the band gap and the permittivities, and pydefect 0.10.1 for the correction"}, "notes": ["Only the nearest neighbours are listed, so longer bonds may be left out.", "The remaining notes are on the crystal's structure and ground state.", "Without spin–orbit coupling, a narrow gap in r²SCAN+rVV10 of a compound of Sb, Te, Hg or Tl can be too wide as well as too narrow."], "caution": "Some of these results are doubtful; see the notes after them.", "structure": {"cell": {"a": 4.304, "b": 19.022, "c": 13.157}, "sites": [["Ba", "4a", 0, 0.1134, 0], ["Ba", "4a", 0, 0.1297, 0.3788], ["In", "4a", 0, 0.4393, 0.2418], ["Sb", "4a", 0, 0.218, 0.6658], ["Se", "4a", 0, 0.0439, 0.6306], ["Se", "4a", 0, 0.2836, 0.0252], ["Se", "4a", 0, 0.3104, 0.3213], ["Se", "4a", 0, 0.3545, 0.687], ["Se", "4a", 0, 0.4963, 0.9121]], "relaxed_in": "r²SCAN+rVV10", "starting_structure": "a measured one from the Crystallography Open Database"}, "values": {"host_band_gap_eV": 1.71, "stable_charges": [2, 1, 0], "further_charges_may_be_stable": true, "transition_levels": [{"charges": "+2/+1", "above_valence_band_eV": 0.68, "below_conduction_band_eV": 1.03}, {"charges": "+1/0", "above_valence_band_eV": 0.74, "below_conduction_band_eV": 0.97}]}, "ground_state": {"method": "r²SCAN+rVV10", "program": "our DFT code", "energy_above_hull_meV_per_atom": 0, "magnetic_order": "none"}, "notes_on_the_results": {"notes": ["By its imaginary polar vibration the perfect crystal would distort at 0 K, and these numbers are for the undistorted form.", "Charges from +2 to 0 were calculated, in a supercell of 54 atoms whose images lie 11.5 Å apart. There, at one mean-value k-point, away from Γ, VASP relaxed eleven defect structures with PBEsol, and then, with r²SCAN+rVV10, the best at each charge that the defect held. A relaxation stops, often at its first step in the second functional, once it is predicted to gain under 4 meV more in the first or 8 meV in the second, and that gain is counted. One that runs out of steps may have up to 50 meV left. The size correction (after Kumagai and Oba) uses a static permittivity taken as 15 to over 200 by axis. In our DFT code's perturbation theory with r²SCAN a polar vibration is imaginary, at 38i cm⁻¹, so the crystal has no static permittivity of its own, and that vibration is taken as real and very soft.", "VASP then ran DD-RSH-CAM on three of the defect's structures and on the perfect cell, with the atoms held. Those are the states that were stable in r²SCAN or might become so, and the hybrid hasn't tested any other charge. The valence-band top is the perfect cell's highest level, moved by r²SCAN's step from its k-point to the true top, and the gap of 1.7 eV is DD-RSH-CAM's by our DFT code. These values leave out spin–orbit coupling, which narrows the ground state's gap by 0.03 eV. DD-RSH-CAM's share of exact exchange falls from 100% at short range to 13% at long range, which is the inverse of the crystal's electronic permittivity, and is half way between at 0.4 Å.", "As the Fermi level rises through the gap, the defect's charge goes from +2 to +1, then 0. (+2/+1) lies 0.68 eV above the valence-band top and 1.03 eV below the conduction-band bottom. (+1/0) lies 0.74 eV above the valence-band top and 0.97 eV below the conduction-band bottom. No negative state was found to be stable in the gap.", "Counting from the valence-band top, the study from r²SCAN+rVV10's energies, in HSE06's gap of 1.5 eV, has (+2/+1) at 0.35 eV; (+1/0) at 0.45 eV. That puts (+2/+1) 1.12 eV and (+1/0) 1.02 eV below HSE06's conduction-band bottom.", "At a charge of +2, it has 4 Se at 2.51 to 2.62 Å, where In had 4 Se at 2.55 to 2.66 Å. At a charge of +1, with one unpaired electron and 63% of the atoms' spin on two Se and one Sb, it has 4 Se at 2.56 to 2.72 Å, where In had 4 Se at 2.55 to 2.66 Å. At a charge of 0, it has 4 Se at 2.63 to 2.80 Å, where In had 4 Se at 2.55 to 2.66 Å, and lies 0.3 Å off the site.", "No run was made at a negative charge, since the search stops where PBEsol shows no level of the defect's own for more electrons, so such a state isn't ruled out.", "The charge +1 is stable by only 0.03 eV, which is within this method's error, so it may not be stable at all."], "on_the_method": {"known_error": "This sort of defect wasn't checked systematically, but donors' levels deeper than 0.1 eV were 0.4 eV from measured ones on average, and anion vacancies' 0.2 eV."}}, "run_times": {"this_property": ["Our DFT code, r²SCAN DFPT permittivity and Born charges with their ground state (18 atoms, 40 k-points, further k-points of its own for the field's response): 2.2 min on 16 vCPUs (AMD EPYC).", "Our DFT code, RPA@r²SCAN dielectric matrix at one q-point with its ground state (18 atoms, 3 k-points, 2,247 empty bands, 100 eV screening cutoff): 1.9 min on 16 vCPUs (AMD EPYC).", "Our DFT code, DD-RSH-CAM single point (18 atoms, 40 k-points): 6.2 min on 32 vCPUs (AMD EPYC).", "Our DFT code, DD-RSH-CAM's screened stand-in single point with band energies (18 atoms, 40 k-points, bands at 2 k-points): 8.8 min on 32 vCPUs (AMD EPYC).", "Our DFT code, r²SCAN single point, 2 runs (18 atoms): 50 s (20 k-points) and 2.4 min (80 k-points) on 4 vCPUs (Intel Xeon).", "Our DFT code, r²SCAN single point with band energies, 2 runs (18 atoms, 20 k-points): 12 s (bands at 21 k-points) and 18 s (bands at 49 k-points) on 16 vCPUs (AMD EPYC).", "Our DFT code, r²SCAN single point with band energies (18 atoms, 20 k-points, bands at 17 k-points): 2.0 min on 4 vCPUs (Intel Xeon).", "Our DFT code, HSE06 single point with band energies (18 atoms, 40 k-points, bands at 2 k-points): 6.8 min on 32 vCPUs (AMD EPYC).", "Our DFT code, r²SCAN single point with band energies (18 atoms, 60 k-points, bands at 4 k-points): 43 s on 4 vCPUs (AMD EPYC).", "Our DFT code, r²SCAN DFPT Γ-point phonons, permittivity and Born charges with their ground state (18 atoms, 40 k-points, further k-points of its own for the field's response): 3.2 min on 16 vCPUs (AMD EPYC).", "Our DFT code, r²SCAN DFPT Γ-point phonons with their ground state (18 atoms, 120 k-points): 3.2 min on 16 vCPUs (AMD EPYC).", "pydefect, finite-size charge corrections, 10 runs: 3 to 5 s each on 4 vCPUs, summing to 34 s.", "Its runs, timed or not, include those on the perfect crystal, and the semilocal search for the defect's structures."]}}